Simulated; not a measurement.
{"formula": "Lu2Zn17", "space_group": "P6_3/mmc", "property": "orbital make-up of the electronic states", "method": {"name": "r²SCAN, with Löwdin's projections of the states", "program": "our DFT code", "known_error": "In our tests on 61 crystals, our DFT code and VASP agreed within 0.05 eV on a centre and 1 point on a share nine times in ten, but another choice of orbitals often changes a share by 10 to 60% of itself, and typically moves a centre by 0.1 eV, or by 0.3 for an early metal's d and 0.7 for a metal's p."}, "notes": ["Our DFT code projects the states on free atoms' orbitals, made orthogonal by Löwdin's method, and our own script averages over energy, so counts and shares are approximate.", "A shell's centre is the mean energy of the middle 80% of its filled states, over all its element's atoms, and its marks are the means around their 10% and 90% points. Its count includes its share of the bonds, so a formally empty shell has one too.", "In our tests against measurement (in arXiv:1505.05245 and arXiv:2007.11150), r²SCAN put the d states of Zn and Cd 1.6 to 3.2 eV too high.", "Energies are from the Fermi level, and states are counted down to −12 eV, or −17 for Lu 5d and Zn 3d. A shell may have gaps between its marks, so its centre is a mean and needn't be a level. Weight in a distant band can pull a mark far out, and the centre too.", "Densities of states are of both spins, and are converged to about 5%, except beside narrow peaks and in dips. Those at the Fermi level are averaged over about 0.1 eV, so beside a steep edge they take in its tail.", "The d shell of Lu is wide enough to take in part of the neighbours' states, so its weight in the filled states and at the Fermi level can be too high.", "r²SCAN puts Lu's filled 4f levels too high, so their centre is too shallow.", "These states are calculated without spin–orbit coupling, which would split Lu 4f."], "caution": "Some of these results are doubtful; see the notes after them.", "structure": {"cell": {"a": 8.798, "c": 8.592}, "sites": [["Lu", "2b", 0, 0, 0.25], ["Lu", "2c", "1/3", "2/3", 0.25], ["Zn", "4f", "1/3", "2/3", 0.6002], ["Zn", "6g", 0.5, 0, 0], ["Zn", "12j", 0.3657, 0.0368, 0.25], ["Zn", "12k", 0.162, 0.324, 0.0208]], "relaxed_in": "r²SCAN", "starting_structure": "a calculated one from the Materials Project"}, "values": {"filled_shells": {"Lu 5d": {"electrons_per_atom": 3.2, "centre_eV": -2.35, "lower_mark_eV": -7.3, "upper_mark_eV": -0.4}, "Lu 4f": {"electrons_per_atom": 14.0, "centre_eV": -5.33, "lower_mark_eV": -5.4, "upper_mark_eV": -5.3}, "Zn 3d": {"electrons_per_atom": 10.0, "centre_eV": -7.86, "lower_mark_eV": -8.6, "upper_mark_eV": -7.3}}, "states_at_the_fermi_level_per_eV_per_atom": 0.24, "mean_states_per_eV_per_atom_in_ranges_from_the_fermi_level": {"−1.5 to 0 eV": 0.31, "−0.3 to 0 eV": 0.26, "0 to 0.3 eV": 0.19, "0 to 1.5 eV": 0.19}, "shares_at_the_fermi_level_percent": {"Lu 5d": 34, "Zn 3d": 2, "the rest": 63}, "states_at_the_fermi_level_per_eV_per_atom_of_its_element": {"Lu 5d": 0.78, "Lu 4f": 0.001, "Zn 3d": 0.007}}, "ground_state": {"method": "r²SCAN", "program": "our DFT code", "energy_above_hull_meV_per_atom": 0, "magnetic_order": "none"}, "notes_on_the_results": {"notes": ["Within 1.5 eV of the Fermi level the density of states, per eV and atom and averaged over about 0.1 eV, is highest (0.38) at −1.20 eV. Within 1.5 eV of the Fermi level it is lowest (0.16) at +0.65 eV.", "The rest of the states lies in shells that aren't named, such as most elements' outer s, or in no orbital, as between the atoms. At the Fermi level it is so large that the named shells are a poor description. Most metals' empty p shells aren't projected on, so their neighbours' counts and shares take in part of that weight."]}, "run_times": {"this_property": ["Our DFT code, r²SCAN single point with density of states (38 atoms, 100 k-points, 648-point k-mesh for the density of states): 3.9 min on 16 vCPUs (Intel Xeon)."]}}